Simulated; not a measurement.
{"step": "Ti(N(CH3)2)3(Cp)* → Ti(N(CH3)2)2(Cp)* + N(CH3)2*", "abbreviations": {"Cp": "cyclopentadienyl, C5H5"}, "face": "C54-TiSi₂(131)", "about": "Part of a network of reactions for the thermal atomic layer deposition of TiSi2 on itself. The slab was cut from the crystal at rev-vdW-DF2's lattice (a = 4.805, b = 8.267, c = 8.541 Å), and is 7.5 Å thick, with its lowest 50% of atoms held and Si and Ti outermost. In rev-vdW-DF2 its surface energy is 10% above that of the lowest face that was tried, (111), at chemical potentials midway between those of the film's equilibria with its two neighbouring solids. In rev-vdW-DF2's tests of this slab with Cl, CO and an adatom, a finer k-mesh than the energies' moved an energy of adsorption by up to 0.01 eV (0.8%), a wider cell (where the site was the same) by 0.008 eV (0.5%), and more held layers by 0.01 eV (0.7%), where the percentages are of those energies' mean size. By rev-vdW-DF2's static energies this ending would take up more Si even at the film's Si-poor limit, so a lone fragment here binds to a face that would probably be partly covered. The film is taken to be this form of the crystal, though it may grow in another, or be amorphous.", "method": "Plane-wave PAW DFT in our DFT code. rev-vdW-DF2 made the structures and vibrations, from starts that learned potentials proposed, and r²SCAN+rVV10, optB88-vdW and RPBE are single points on those structures. optB88-vdW is close kin to rev-vdW-DF2, so their agreement shows little, and RPBE has no dispersion, so it binds large fragments too weakly. A star marks what is adsorbed. Each fragment is alone in its cell on a clean face, where a film that grows is crowded and rough. Energies are electronic, with no zero-point energy unless they say so. The slab is Ti40Si80, with its lowest 60 atoms held, in a cell of 1.84 nm² by 27.5 Å, with a dipole correction. Its k-mesh is 2×2 shifted for structures and 3×3 for energies, which are extrapolated from a Gaussian smearing of 0.2 eV. Each energy had a search for lower electronic states. rev-vdW-DF2's also tested for a magnet, and the other methods have spin only where it found one. Wavenumbers are with the slab held still, so by the reduced mass the stretch of a bond to one of its atoms is too low, by up to about half where that atom is much the lighter. Reactants and products are each at their lowest found, and apart, from runs that aren't among those timed here. For a metal complex that any cycle doses, a whole silane, H2, O2, O3 and N2O, that is only among the forms in which it lands from the gas. Free molecules and solids were relaxed in rev-vdW-DF2 too, in cells and meshes of their own, and each method has one cutoff for them and the slab. Atoms count as bonded within 1.22 times the sum of their covalent radii plus 0.1 Å, and hollows of different stacking aren't told apart.", "search": "The learned potential PET-MAD began 18 scans and 40 guesses with the bonds half made, and refined the lowest, which it also tried at 24 other places. Another learned potential climbed from 32 copies of the lowest tops. DFT tried 3 of the lowest paths, and a lower one may exist. Moves between sites and conformers are taken to be faster than the step. One calculator jumped between all these structures, which is the likely cause of any warning on its trajectory's energy.", "known_errors": ["Against 15 barriers of small molecules on Ru, Rh, Ir and NiAl, derived from measurements (three are those of functionals that match molecular beams, one of them RPBE), the mean absolute error was 0.41 eV (46% of the mean size) in rev-vdW-DF2, 0.50 (55%) in r²SCAN+rVV10, 0.35 (39%) in optB88-vdW and 0.16 (18%) in RPBE. On average rev-vdW-DF2 put the 7 from the gas 0.56 eV (77%) too low, the 5 splittings on the surface 0.29 eV (31%) too low and the 3 recombinations 0.28 eV (22%) too high. In rev-vdW-DF2, 29 differences between them of over 0.2 eV (0.87 on average) were 58% off, and 86% had the right sign. So rev-vdW-DF2 missed our pass mark (0.2 eV and 25%, with differences under 50% off and 85% right in sign). RPBE met it. Trends between faces are barely tested. No measured case had a halogen, a precursor or a large ligand, or was on Mo or a silicide.", "In all 26 whole reactions that were checked against tabulated enthalpies (of metal halides, carbonyls and RuO₄), all four methods put the way from the gaseous precursor to the film too far uphill, by a mean 1.6 to 1.9 eV a molecule (47% to 57% of the mean size). Their spread doesn't show this error, and how it's shared among the steps is unknown.", "A random 162 steps were searched again on PET-MAD alone, about three times as hard and from another seed. In rev-vdW-DF2 its top was over 0.1 eV lower (about 14% of a typical barrier) in 24, and that much higher in 11. Only 10 of the lower ones were converged saddles that lead to the products, and those were at most 0.5 eV lower.", "As a test of the program alone, VASP made r²SCAN+rVV10 single points on the same structures for 1099 steps of smaller fragments without spin. Its barriers differed from our DFT code's by a mean 0.004 eV (0.6% of their mean size), and by at most 0.03."], "outcome": "The top is a saddle that was converged on DFT's forces, with a negative curvature along its mode. DFT relaxations from its two sides gave the structures before and after it. Those could stop at 0.05 eV/Å, so either may be a shelf and no true minimum.", "top_above_the_reactants_eV": {"rev-vdW-DF2": 0.94, "r²SCAN+rVV10": 1.04, "optB88-vdW": 0.95, "RPBE": 0.86, "range": "0.18 eV, 19% of their mean size (0.10 eV without RPBE)"}, "top_above_the_free_molecule_eV": {"rev-vdW-DF2": -1.13, "r²SCAN+rVV10": -1.07, "optB88-vdW": -1.19, "RPBE": 1.15, "range": "2.34 eV, 206% of their mean size (0.12 eV without RPBE)", "signs": "differ, but only by RPBE's"}, "reaction_energy_eV": {"rev-vdW-DF2": -2.17, "r²SCAN+rVV10": -2.31, "optB88-vdW": -2.16, "RPBE": -2.0, "range": "0.31 eV, 14% of their mean size (0.15 eV without RPBE)", "signs": "agree"}, "rates": {"about": "By transition-state theory, at kT/h over the highest in free energy of the top and the two sides, with no tunnelling, diffusion or count of equivalent paths. Where two fragments meet, a constant is per site, and is to be multiplied by both coverages. The adsorbate's atoms vibrate harmonically on a rigid slab, with imaginary modes and those under 50 cm⁻¹ raised to that, which understates the entropy of what is loosely bound.", "°C": [200, 300, 400], "forward": {"rev-vdW-DF2_zero_point_change_to_the_top_eV": -0.09, "rev-vdW-DF2_prefactor_over_the_top_at_300_°C_per_s": "8.1e+12", "log10_rate_constant_per_s": {"rev-vdW-DF2": [3.8, 5.4, 6.6], "r²SCAN+rVV10": [2.7, 4.6, 5.8], "optB88-vdW": [3.6, 5.3, 6.5], "RPBE": [4.7, 6.1, 7.2], "range": [2.0, 1.5, 1.4], "range_without_RPBE": [1.1, 0.8, 0.8]}}, "backward": {"rev-vdW-DF2_zero_point_change_to_the_top_eV": -0.13, "rev-vdW-DF2_prefactor_over_the_top_at_300_°C_per_s": "2.6e+13", "log10_rate_constant_per_s": {"rev-vdW-DF2": [-18.4, -12.8, -8.8], "r²SCAN+rVV10": [-20.9, -14.9, -10.6], "optB88-vdW": [-18.3, -12.7, -8.8], "RPBE": [-15.6, -10.5, -6.9], "range": [5.3, 4.4, 3.7], "range_without_RPBE": [2.6, 2.2, 1.8]}}, "from_the_gas": {"about": "Of an ideal gas that is trapped at every collision, and then either leaves or takes this step, on 15 sites a nm².", "collisions_per_site_and_s_at_10_Pa": [5200.0, 4700.0, 4300.0], "log10_chance_per_collision": {"rev-vdW-DF2": [0.0, 0.0, 0.0], "r²SCAN+rVV10": [0.0, 0.0, 0.0], "optB88-vdW": [0.0, 0.0, 0.0], "RPBE": [-18.8, -16.7, -15.1], "range": [18.8, 16.7, 15.1], "range_without_RPBE": [0.0, 0.0, 0.0]}}}, "in_rev-vdW-DF2": {"apart": {"Ti(N(CH3)2)3(Cp)*": "Ti to 1 Si and 1 Ti; N to 1 Ti; C to 1 Ti (×5)", "Ti(N(CH3)2)2(Cp)*": "Ti to 3 Si and 2 Ti; N to 1 Ti (×2); C to 1 Ti; H to 1 Ti", "N(CH3)2*": "N to 1 Ti"}, "along_the_path": {"before": {"eV_against_the_top_on_the_structures_mesh": -0.86, "parting_Ti1–N15_Å": 2.09, "bonded": "Ti to 1 Si and 1 Ti; N to 1 Ti; C to 1 Ti (×5)"}, "top": {"eV_against_the_top_on_the_structures_mesh": 0.0, "parting_Ti1–N15_Å": 3.35, "bonded": "Ti to 1 Si; N to 1 Ti; C to 1 Ti (×5)"}, "after": {"eV_against_the_top_on_the_structures_mesh": -0.92, "parting_Ti1–N15_Å": 5.22, "bonded": "Ti to 2 Si and 1 Ti; N to 1 Ti; C to 1 Ti (×5)"}}, "at_the_top": {"bonds_to_the_slab_Å": {"Ti1–Si(s)": [2.7], "N15–Ti(s)": [1.97], "C29–Ti(s)": [2.46], "C31–Ti(s)": [2.45], "C33–Ti(s)": [2.41], "C35–Ti(s)": [2.32], "C37–Ti(s)": [2.4]}, "own_bonds_Å": {"Ti1–N6": 1.95, "C2–N6": 1.46, "N6–C7": 1.46, "C11–N15": 1.46, "N15–C16": 1.46, "Ti1–C20": 2.57, "Ti1–N24": 1.86, "C20–N24": 1.45, "N24–C25": 1.44, "C29–C31": 1.41, "Ti1–C33": 2.28, "C31–C33": 1.45, "Ti1–H34": 2.04, "C33–H34": 1.18, "C33–C35": 1.46, "C29–C37": 1.42, "C35–C37": 1.42}, "bader_charge_e": -0.44, "bader_charges_e": {"Ti1": 1.72, "C2": 0.34, "N6": -1.09, "C7": 0.33, "C11": 0.32, "N15": -1.13, "C16": 0.31, "C20": 0.3, "N24": -1.1, "C25": 0.35, "C29": -0.11, "C31": -0.14, "C33": -0.38, "C35": -0.2, "C37": -0.14}, "work_function_eV": {"clean": 4.37, "with_it": 3.57}, "d_band_centre_of_the_bonded_atoms_when_clean_eV": 0.95, "largest_move_of_a_slab_atom_Å": 0.33, "wavenumbers_cm-1": "55i 43 53 59 60 76 90 99 104 108 133 140 144 153 157 162 187 209 219 222 225 231 247 257 272 276 285 305 312 321 336 343 362 499 543 566 572 604 738 768 779 823 830 832 872 896 916 939 967 1017 1023 1029 1040 1042 1045 1047 1052 1054 1091 1092 1095 1097 1106 1117 1165 1198 1205 1217 1241 1277 1343 1369 1374 1383 1385 1391 1393 1405 1406 1410 1410 1417 1419 1425 1427 1430 1434 1438 1445 1454 1457 2008 2812 2847 2854 2861 2862 2863 2881 2891 2897 2898 2903 2924 2938 2968 2996 2998 3039 3050 3115 3130 3142 3150", "structure_Å": "Ti1 0.00 0.00 2.64; C2 -0.07 -1.01 5.44; H3 0.35 -0.35 6.23; H4 -0.76 -1.71 5.94; H5 0.75 -1.60 5.02; N6 -0.76 -0.24 4.42; C7 -1.88 0.46 5.03; H8 -1.51 1.18 5.78; H9 -2.48 1.01 4.30; H10 -2.55 -0.24 5.57; C11 -3.89 -1.44 2.88; H12 -4.38 -0.57 2.43; H13 -3.60 -1.18 3.92; H14 -4.64 -2.25 2.94; N15 -2.73 -1.86 2.10; C16 -2.05 -2.96 2.79; H17 -2.71 -3.85 2.83; H18 -1.80 -2.67 3.82; H19 -1.13 -3.25 2.26; C20 2.26 0.91 3.46; H21 1.44 1.66 3.40; H22 2.59 0.88 4.52; H23 3.07 1.29 2.82; N24 1.78 -0.39 3.02; C25 2.69 -1.50 3.18; H26 2.22 -2.42 2.82; H27 2.97 -1.62 4.25; H28 3.62 -1.33 2.60; C29 -1.84 4.17 2.50; H30 -1.95 5.24 2.65; C31 -0.61 3.47 2.41; H32 0.37 3.92 2.48; C33 -0.88 2.06 2.22; H34 -0.26 1.56 1.36; C35 -2.33 1.95 2.13; H36 -2.89 1.02 2.02; C37 -2.90 3.23 2.35; H38 -3.96 3.46 2.43; Si(s) 0.08 -0.88 0.08; Ti(s) -2.53 -1.65 0.15; Ti(s) -1.73 3.16 0.25"}}, "notes": ["Ti(N(CH3)2)3(Cp)* is taken as it lands from the gas, with no full bond from its Ti to the slab. A form with one may be much lower, and may be the one in which it lands on another face.", "Whatever has over nine atoms other than H is in a wider cell than the rest. Each energy is taken against its own cell's clean slab.", "In RPBE the reactant lies above the free molecule at this structure, so that method's rates here mean little."], "doubts": ["Some of these results are doubtful; see the notes after them."], "notes_on_the_results": {"doubts": ["Ti(N(CH3)2)3(Cp)* has a ring that lies on the slab, and holds its Ti by only one carbon, so it's well on the way to splitting."]}, "run_times": ["a search for a fragment's poses with the learned potential PET-MAD (158 atoms): 2,638 s on 16 vCPUs (Intel Xeon).", "a search for a step's saddles with the learned potential PET-MAD (158 atoms): 3,291 s on 16 vCPUs (AMD EPYC).", "rev-vdW-DF2 search for a saddle and its ends in our DFT code, with the learned potential PET-MAD choosing the steps, 2 runs (158 atoms): 498 to 7,566 s each on 16 vCPUs (AMD EPYC, Intel Xeon).", "rev-vdW-DF2 relaxation of a slab in our DFT code (120 atoms): 102 s on 16 vCPUs (AMD EPYC).", "rev-vdW-DF2 single point on a slab in our DFT code, with a search for lower electronic states, 3 runs (120 to 158 atoms): 76 to 849 s each on 16 vCPUs (AMD EPYC, Intel Xeon).", "r²SCAN+rVV10 single point on a slab in our DFT code, with a search for lower electronic states, 2 runs (120 to 158 atoms): 217 to 296 s each on 16 vCPUs (AMD EPYC).", "optB88-vdW single point on a slab in our DFT code, with a search for lower electronic states, 2 runs (120 to 158 atoms): 125 to 127 s each on 16 vCPUs (AMD EPYC).", "RPBE single point on a slab in our DFT code, with a search for lower electronic states, 2 runs (120 to 158 atoms): 179 to 221 s each on 16 vCPUs (Intel Xeon).", "searches for saddles and their ends with a learned potential, and not DFT (158 atoms): 48 s on one shared H100.", "rev-vdW-DF2 force constants of an adsorbate by finite differences in our DFT code, 7 runs (158 atoms): 1,022 to 2,344 s each on 16 vCPUs (AMD EPYC, Intel Xeon)."]}